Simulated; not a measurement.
{"step": "CH3CCHCCH2* → CH2CCHCCH2* + H*", "face": "η₂-CuAl(001)", "about": "Part of a network of reactions for the thermal atomic layer deposition of CuAl on itself. The slab was cut from the crystal at rev-vdW-DF2's lattice (a = 12.064, b = 4.085, c = 6.914 Å), and is 11.3 Å thick, with its lowest 70% of atoms held and Al and Cu outermost. That cell is monoclinic, with β = 124.9°. In rev-vdW-DF2 it had the lowest surface energy of 43 endings of 6 low-index faces that aren't polar, each in its smallest cell, at chemical potentials midway between those of the film's equilibria with its two neighbouring solids. In rev-vdW-DF2's tests of this slab with Cl, CO and an adatom, a finer k-mesh than the energies' moved an energy of adsorption by up to 0.02 eV (1.6%), a wider cell (where the site was the same) by 0.01 eV (1.1%), and more held layers by 0.05 eV (3.6%), where the percentages are of those energies' mean size. The film is taken to be this form of the crystal, though it may grow in another, or be amorphous.", "method": "Plane-wave PAW DFT in our DFT code. rev-vdW-DF2 made the structures and vibrations, from starts that learned potentials proposed, and r²SCAN+rVV10, optB88-vdW and RPBE are single points on those structures. optB88-vdW is close kin to rev-vdW-DF2, so their agreement shows little, and RPBE has no dispersion, so it binds large fragments too weakly. A star marks what is adsorbed. Each fragment is alone in its cell on a clean face, where a film that grows is crowded and rough. Energies are electronic, with no zero-point energy unless they say so. The slab is Al60Cu55, with its lowest 80 atoms held, in a cell of 1.23 nm² by 27.5 Å, with a dipole correction. Its k-mesh is 2×2 shifted for structures and 3×3 shifted for energies, which are extrapolated from a Gaussian smearing of 0.2 eV. Each energy had a search for lower electronic states. rev-vdW-DF2's also tested for a magnet, and the other methods have spin only where it found one. Wavenumbers are with the slab held still, so by the reduced mass the stretch of a bond to one of its atoms is too low, by up to about half where that atom is much the lighter. Reactants and products are each at their lowest found, and apart, from runs that aren't among those timed here. Atoms count as bonded within 1.22 times the sum of their covalent radii plus 0.1 Å, and hollows of different stacking aren't told apart.", "search": "The learned potential PET-MAD began 18 scans and 40 guesses with the bonds half made, and refined the lowest, which it also tried at 24 other places. Another learned potential climbed from 32 copies of the lowest tops. DFT tried 3 of the lowest paths, and a lower one may exist. Moves between sites and conformers are taken to be faster than the step. One calculator jumped between all these structures, which is the likely cause of any warning on its trajectory's energy.", "known_errors": ["Against 15 barriers of small molecules on Ru, Rh, Ir and NiAl, derived from measurements (three are those of functionals that match molecular beams, one of them RPBE), the mean absolute error was 0.41 eV (46% of the mean size) in rev-vdW-DF2, 0.50 (55%) in r²SCAN+rVV10, 0.35 (39%) in optB88-vdW and 0.16 (18%) in RPBE. On average rev-vdW-DF2 put the 7 from the gas 0.56 eV (77%) too low, the 5 splittings on the surface 0.29 eV (31%) too low and the 3 recombinations 0.28 eV (22%) too high. In rev-vdW-DF2, 29 differences between them of over 0.2 eV (0.87 on average) were 58% off, and 86% had the right sign. So rev-vdW-DF2 missed our pass mark (0.2 eV and 25%, with differences under 50% off and 85% right in sign). RPBE met it. Trends between faces are barely tested. No measured case had a halogen, a precursor or a large ligand, or was on Mo or a silicide.", "A random 162 steps were searched again on PET-MAD alone, about three times as hard and from another seed. In rev-vdW-DF2 its top was over 0.1 eV lower (about 14% of a typical barrier) in 24, and that much higher in 11. Only 10 of the lower ones were converged saddles that lead to the products, and those were at most 0.5 eV lower.", "As a test of the program alone, VASP made r²SCAN+rVV10 single points on the same structures for 1099 steps of smaller fragments without spin. Its barriers differed from our DFT code's by a mean 0.004 eV (0.6% of their mean size), and by at most 0.03."], "outcome": "The top is a saddle that was converged on DFT's forces, with a negative curvature along its mode. DFT relaxations from its two sides gave the structures before and after it. Those could stop at 0.05 eV/Å, so either may be a shelf and no true minimum.", "top_above_the_reactants_eV": {"rev-vdW-DF2": 1.2, "r²SCAN+rVV10": 1.39, "optB88-vdW": 1.2, "RPBE": 1.47, "range": "0.27 eV, 21% of their mean size (0.19 eV without RPBE)"}, "reaction_energy_eV": {"rev-vdW-DF2": 0.4, "r²SCAN+rVV10": 0.57, "optB88-vdW": 0.31, "RPBE": 0.6, "range": "0.29 eV, 62% of their mean size (0.26 eV without RPBE)", "signs": "agree"}, "rates": {"about": "By transition-state theory, at kT/h over the highest in free energy of the top and the two sides, with no tunnelling, diffusion or count of equivalent paths. Where two fragments meet, a constant is per site, and is to be multiplied by both coverages. The adsorbate's atoms vibrate harmonically on a rigid slab, with imaginary modes and those under 50 cm⁻¹ raised to that, which understates the entropy of what is loosely bound.", "°C": [200, 300, 400], "forward": {"rev-vdW-DF2_zero_point_change_to_the_top_eV": -0.2, "rev-vdW-DF2_prefactor_over_the_top_at_300_°C_per_s": "1.1e+12", "log10_rate_constant_per_s": {"rev-vdW-DF2": [1.4, 3.3, 4.6], "r²SCAN+rVV10": [-0.6, 1.6, 3.2], "optB88-vdW": [1.3, 3.2, 4.6], "RPBE": [-1.5, 0.9, 2.6], "range": [2.9, 2.4, 2.0], "range_without_RPBE": [2.0, 1.7, 1.4]}}, "backward": {"rev-vdW-DF2_zero_point_change_to_the_top_eV": -0.03, "rev-vdW-DF2_prefactor_over_the_top_at_300_°C_per_s": "4.8e+12", "log10_rate_constant_per_s": {"rev-vdW-DF2": [4.5, 5.9, 6.9], "r²SCAN+rVV10": [4.3, 5.8, 6.8], "optB88-vdW": [3.5, 5.1, 6.3], "RPBE": [3.8, 5.4, 6.5], "range": [1.0, 0.8, 0.6], "range_without_RPBE": [1.0, 0.8, 0.6]}}}, "in_rev-vdW-DF2": {"apart": {"CH3CCHCCH2*": "C to 1 Al (×3)", "CH2CCHCCH2*": "C to 1 Al (×4)", "H*": "H to 1 Al"}, "along_the_path": {"before": {"eV_against_the_top_on_the_structures_mesh": -1.01, "parting_C8–H11_Å": 1.1, "bonded": "C to 1 Al (×3); C to 2 Al"}, "top": {"eV_against_the_top_on_the_structures_mesh": 0.0, "parting_C8–H11_Å": 1.69, "bonded": "C to 1 Al (×3); C to 2 Al; H to 1 Al and 1 Cu"}, "after": {"eV_against_the_top_on_the_structures_mesh": -0.34, "parting_C8–H11_Å": 3.08, "bonded": "C to 1 Al (×4); H to 1 Al and 1 Cu"}}, "at_the_top": {"bonds_to_the_slab_Å": {"C1–Al(s)": [2.13], "C4–Al(s)": [2.01], "C5–Al(s)": [2.22], "C7–Al(s)": [2.04, 2.51], "H11–Cu(s)": [1.8], "H11–Al(s)": [2.01]}, "own_bonds_Å": {"C1–C4": 1.47, "C4–C5": 1.42, "C5–C7": 1.48, "C7–C8": 1.41}, "bader_charge_e": -2.6, "bader_charges_e": {"C1": -0.55, "C4": -0.63, "C5": -0.37, "C7": -0.7, "C8": -0.09}, "work_function_eV": {"clean": 4.09, "with_it": 4.21}, "d_band_centre_of_the_bonded_atoms_when_clean_eV": -3.45, "largest_move_of_a_slab_atom_Å": 0.67, "wavenumbers_cm-1": "952i 138 199 220 260 298 330 354 419 463 467 520 554 625 796 832 889 920 938 1018 1043 1081 1144 1250 1264 1354 1388 1441 2877 2905 2965 2971 3052", "structure_Å": "C1 0.00 0.00 2.05; H2 -1.02 -0.26 2.37; H3 0.50 0.61 2.82; C4 0.75 -1.19 1.61; C5 2.10 -1.39 2.00; H6 2.46 -0.67 2.76; C7 3.06 -2.50 1.77; C8 4.29 -2.37 2.43; H9 4.44 -1.60 3.20; H10 4.95 -3.24 2.53; H11 5.36 -1.66 1.33; Al(s) -0.41 1.19 0.33; Al(s) -0.21 -2.21 0.16; Al(s) 2.84 -0.71 0.03; Al(s) 3.04 -3.95 0.34; Al(s) 6.49 -2.56 -0.07; Cu(s) 5.45 -0.39 0.06"}}, "run_times": ["a search for a fragment's poses with the learned potential PET-MAD (126 atoms): 1,168 s on 16 vCPUs (Intel Xeon).", "a search for a step's saddles with the learned potential PET-MAD (126 atoms): 682 s on 16 vCPUs (Intel Xeon).", "rev-vdW-DF2 search for a saddle and its ends in our DFT code, with the learned potential PET-MAD choosing the steps (126 atoms): 1,203 s on 16 vCPUs (AMD EPYC).", "rev-vdW-DF2 relaxation of a slab in our DFT code (115 atoms): 109 s on 16 vCPUs (Intel Xeon).", "rev-vdW-DF2 single point on a slab in our DFT code, with a search for lower electronic states, 3 runs (115 to 126 atoms): 61 to 696 s each on 16 vCPUs (AMD EPYC, Intel Xeon).", "r²SCAN+rVV10 single point on a slab in our DFT code, with a search for lower electronic states, 2 runs (115 to 126 atoms): 171 to 290 s each on 16 vCPUs (AMD EPYC, Intel Xeon).", "optB88-vdW single point on a slab in our DFT code, with a search for lower electronic states, 2 runs (115 to 126 atoms): 63 to 266 s each on 16 vCPUs (AMD EPYC, Intel Xeon).", "RPBE single point on a slab in our DFT code, with a search for lower electronic states, 2 runs (115 to 126 atoms): 43 to 57 s each on 16 vCPUs (AMD EPYC).", "searches for saddles and their ends with a learned potential, and not DFT (126 atoms): 28 s on one shared H100.", "rev-vdW-DF2 force constants of an adsorbate by finite differences in our DFT code, 2 runs (126 atoms): 589 to 3,062 s each on 16 vCPUs (AMD EPYC, Intel Xeon)."]}